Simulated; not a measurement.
{"formula": "ZnGa14Sn", "space_group": "P4/mmm", "property": "plasma frequency and Fermi velocity", "method": {"name": "r²SCAN", "program": "The DFT code and BoltzTraP2 26.3.1", "known_error": "In our tests on 28 metals, its plasma frequencies missed the measured ones by 13% in the median and were mostly too high, most of all in the magnets Fe and FeSn, at 1.7 and 2.6 times the measured."}, "notes": ["The sums over the Fermi surface are at 300 K, without spin–orbit coupling. The plasma frequency is Drude's, unscreened. All electrons are taken to have one mean free path λ, which isn't calculated. Correlations that make electrons heavier are left out.", "The remaining notes are on the crystal's structure and ground state.", "r²SCAN puts grey tin, the reference for Sn, about 0.1 eV per atom too far below white tin, the metal (against the real difference in Mehl et al., arXiv:2010.07168). So a metal's formation energy can be about 0.1 eV too high for each Sn atom, as our fit to measured intermetallics also finds, with a wide scatter. That changes its energy above the hull only where elemental Sn is a competing phase."], "caution": "Some of these results are doubtful; see the notes after them.", "structure": {"cell": {"a": 5.773, "c": 8.82}, "sites": [["Zn", "1a", 0, 0, 0], ["Ga", "1b", 0, 0, 0.5], ["Ga", "1d", 0.5, 0.5, 0.5], ["Ga", "2e", 0, 0.5, 0.5], ["Ga", "2f", 0, 0.5, 0], ["Ga", "8r", 0.2438, 0.2438, 0.2552], ["Sn", "1c", 0.5, 0.5, 0]], "relaxed_in": "r²SCAN", "starting_structure": "a calculated one from the Alexandria database"}, "values": {"plasma_frequency_eV": 10.35, "rms_fermi_velocity_1e5_m_per_s": 14.6, "resistivity_times_mean_free_path_1e-16_ohm_m2": 7.09, "lowest_plasma_frequency_eV": 10.14, "highest_plasma_frequency_eV": 10.77, "resistivity_times_mean_free_path_along_best_axis_1e-16_ohm_m2": 6.56, "resistivity_times_mean_free_path_along_worst_axis_1e-16_ohm_m2": 7.39}, "ground_state": {"method": "r²SCAN", "program": "dft", "energy_above_hull_meV_per_atom": 164, "magnetic_order": "none"}, "notes_on_the_results": {"notes": ["The plasma frequency is 10.14 eV in the ab plane and 10.77 along c, with a root mean square of 10.35. On their own k-mesh, these sums have 0.35 states per eV and atom at the Fermi level.", "The resistivity times λ is 7.39 × 10⁻¹⁶ Ω m² in the ab plane and 6.56 along c, with a harmonic mean of 7.09.", "A check of the slopes at some points suggests that the interpolation makes the plasma frequency about 3% too low."]}, "run_times": {"this_property": ["r²SCAN single point with band energies, 19 runs (16 atoms, 150 k-points): from 9 s (bands at 39 k-points) to 2.1 min (bands at 1,578 k-points) on 16 vCPUs (Intel Xeon), summing to 18 min.", "BoltzTraP2, band interpolation and Boltzmann transport, 6 runs (16 atoms, 13 bands): from 13 s (39 irreducible k-points) to 82 s (3,156 irreducible k-points) on 4 vCPUs (AMD EPYC), summing to 2.6 min.", "BoltzTraP2, band interpolation and Boltzmann transport (16 atoms, 13 bands, 8,280 irreducible k-points): 5.4 min on 32 vCPUs (Intel Xeon).", "Together these used 7.9 vCPU-hours."]}}